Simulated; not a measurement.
{"formula": "V", "space_group": "Im-3m", "property": "sound speeds, the Debye temperature, and rough estimates of the thermal conductivity", "method": {"name": "Christoffel's equation for sound, starting from the crystal as relaxed in PBEsol", "program": "dft", "run_in": "PBEsol", "by_quantity": ["Debye temperature, longitudinal speed of sound, transverse speed of sound: PBEsol, from the elastic constants"], "in_general": "The elastic constants, from strained cells in the ground state's own method, give the speeds and the Debye temperature. Cahill's model gives the conductivity of a glass, and Slack's formula a rough one for the crystal, with no scattering calculated and the anharmonicity guessed from Poisson's ratio. In our test on 51 measured crystals, with r²SCAN's elastic constants, Slack's was typically off by a factor of 2.6, either way. The ground state's own program gives the stresses. Our own scripts fit the elastic constants to them, and apply the published formulas."}, "structure": {"cell": {"a": 2.959}, "sites": [["V", "2a", 0, 0, 0]], "relaxed_in": "PBEsol", "starting_structure": "a measured one from the Crystallography Open Database"}, "values": {"longitudinal_sound_speed_of_a_polycrystal_in_km/s": 6.14, "shear_sound_speed_of_a_polycrystal_in_km/s": 2.35, "Debye_mean_of_the_sound_speeds_in_km/s": 2.59, "highest_sound_speed_in_any_direction_in_km/s": 6.71, "lowest_sound_speed_in_any_direction_in_km/s": 1.83, "acoustic_impedance_of_a_polycrystal_in_MRayl": 40.1, "Debye_temperature_from_the_elastic_constants_in_K": 328, "least_lattice_thermal_conductivity_at_300_K_by_Cahill's_model_in_W/(m_K)": 0.93, "lattice_thermal_conductivity_at_300_K_by_Slack's_formula_in_W/(m_K)": null}, "notes_on_the_results": {"notes": ["Sound, from the elastic constants by the DFT code's PBEsol: in a polycrystal 6.14 km/s lengthwise and 2.35 in shear, from a bulk modulus of 198 GPa, a shear modulus of 36.0 GPa and a density of 6.53 g/cm³. Its acoustic impedance is 40.1 MRayl.", "The three waves' speeds in km/s are 6.71, 1.83 and 1.83 along a. Over all directions they range from 1.83 to 6.71.", "Debye temperature: 328 K, from a mean speed of 2.59 km/s, which is over the single crystal's directions and weights the slowest waves most.", "Cahill's model gives 0.93 W/(m K) at 300 K for the conductivity that its lattice would have as a glass, which is roughly the least that it could have.", "In PBEsol it is a metal, whose electrons carry and scatter heat, so Slack's estimate is left out."]}, "run_times": {"this_calculation": ["PBEsol relaxation in a fixed cell for the elastic constants, 2 runs (1 atom, 32×32×32 k-mesh, 1 step): 7 to 13 s each on 4 vCPUs (AMD EPYC)."]}}